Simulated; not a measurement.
{"series": "A free film of a compound in the phase rutile (P4₂/mnm) with (001) faces, 5 layers of cations thick, at its crystal's own lattice, bare", "what_changes": "the compound", "about": "These values are gathered from the members' own records, and the series may have further members that aren't given here. A pair of members is compared in the methods that have both. The methods disagree on it if two put it in opposite orders, each by more than any stated margin, and it's otherwise too close to tell if one is within that margin. Signs are counted likewise. A percentage is null where the mean size is within the margin. Agreement between methods doesn't show that they're right.", "quantities": [{"quantity": "the mean surface energy of its two faces, in J/m²", "methods_and_checks": ["Single points, in VASP unless another code is named, on r²SCAN+rVV10 structures that the learned potential PET-MAD searched, at 0 K with static nuclei. One-shot HSE06 is HSE06's energy and levels on r²SCAN+rVV10's orbitals, without self-consistency. r²SCAN+rVV10's bare surface energies, as means over Wulff shapes, against 17 measured on oxides, nearly all by calorimetry on powders: 28% off on average (our mark is 25%), and 7 are too large in size; the changes between them are 79% off (mark 50%), and 37 of 49 go the right way. This missed our marks. The measurements disagree too: monoclinic ZrO2 has 3.45 J/m² by its heat of solution (Radha et al., 2009), and 1.93 by that of adsorbing water (Drazin and Castro, 2015). r²SCAN+rVV10's shifts of the outer atoms, against 18 from diffraction on TiO2, Al2O3, MgO and ZnO: 64% off on average (our mark is 40%), and 12 are too large in size; 16 of 18 have the right sign. This missed our marks. A search with twice the effort, from another seed, found a lower form, by over 0.02 J/m², in 0 of 40 bare films that keep their phase. The largest gain was 0.00 J/m², or 0% of their mean surface energy. The records give the forms so found, but a film with no such start may have missed as much."], "members": [{"member": "TiO2", "r²SCAN+rVV10": 2.063, "r²SCAN": 1.845, "PBEsol": 1.719, "LDA": 1.977, "one-shot HSE06": 1.74, "HSE06": 1.753}, {"member": "SnO2", "r²SCAN+rVV10": 2.414, "r²SCAN": 2.211, "PBEsol": 2.053, "LDA": 2.309, "one-shot HSE06": 2.129, "HSE06": 2.11}], "agreement": {"margin": 0.02, "all methods": {"on_each_member's_sign": {"agree": 2, "disagree": 0}, "on_each_pair's_order": {"agree": 1, "disagree": 0}}, "r²SCAN against r²SCAN+rVV10": {"on_each_member's_sign": {"agree": 2, "disagree": 0}, "on_each_pair's_order": {"agree": 1, "disagree": 0}, "mean_difference": -0.211, "mean_absolute_difference_as_percent_of_the_mean_size": 9.4, "mean_absolute_difference_in_changes_between_members_as_percent_of_their_mean_size": 4.3}, "PBEsol against r²SCAN+rVV10": {"on_each_member's_sign": {"agree": 2, "disagree": 0}, "on_each_pair's_order": {"agree": 1, "disagree": 0}, "mean_difference": -0.353, "mean_absolute_difference_as_percent_of_the_mean_size": 15.7, "mean_absolute_difference_in_changes_between_members_as_percent_of_their_mean_size": 4.8}, "LDA against r²SCAN+rVV10": {"on_each_member's_sign": {"agree": 2, "disagree": 0}, "on_each_pair's_order": {"agree": 1, "disagree": 0}, "mean_difference": -0.0955, "mean_absolute_difference_as_percent_of_the_mean_size": 4.3, "mean_absolute_difference_in_changes_between_members_as_percent_of_their_mean_size": 5.4}, "one-shot HSE06 against r²SCAN+rVV10": {"on_each_member's_sign": {"agree": 2, "disagree": 0}, "on_each_pair's_order": {"agree": 1, "disagree": 0}, "mean_difference": -0.304, "mean_absolute_difference_as_percent_of_the_mean_size": 13.6, "mean_absolute_difference_in_changes_between_members_as_percent_of_their_mean_size": 10.8}, "HSE06 against r²SCAN+rVV10": {"on_each_member's_sign": {"agree": 2, "disagree": 0}, "on_each_pair's_order": {"agree": 1, "disagree": 0}, "mean_difference": -0.307, "mean_absolute_difference_as_percent_of_the_mean_size": 13.7, "mean_absolute_difference_in_changes_between_members_as_percent_of_their_mean_size": 1.7}}}, {"quantity": "the film's energy over the compound's usual crystal, in meV per cation", "methods_and_checks": ["Single points, in VASP unless another code is named, on r²SCAN+rVV10 structures that the learned potential PET-MAD searched, at 0 K with static nuclei. One-shot HSE06 is HSE06's energy and levels on r²SCAN+rVV10's orbitals, without self-consistency. r²SCAN+rVV10's bare surface energies, as means over Wulff shapes, against 17 measured on oxides, nearly all by calorimetry on powders: 28% off on average (our mark is 25%), and 7 are too large in size; the changes between them are 79% off (mark 50%), and 37 of 49 go the right way. This missed our marks. The measurements disagree too: monoclinic ZrO2 has 3.45 J/m² by its heat of solution (Radha et al., 2009), and 1.93 by that of adsorbing water (Drazin and Castro, 2015). r²SCAN+rVV10's shifts of the outer atoms, against 18 from diffraction on TiO2, Al2O3, MgO and ZnO: 64% off on average (our mark is 40%), and 12 are too large in size; 16 of 18 have the right sign. This missed our marks. A search with twice the effort, from another seed, found a lower form, by over 0.02 J/m², in 0 of 40 bare films that keep their phase. The largest gain was 0.00 J/m², or 0% of their mean surface energy. The records give the forms so found, but a film with no such start may have missed as much."], "members": [{"member": "TiO2", "r²SCAN+rVV10": 1082.3, "r²SCAN": 967.9, "PBEsol": 901.8, "LDA": 1037.2, "one-shot HSE06": 912.6, "HSE06": 919.4}, {"member": "SnO2", "r²SCAN+rVV10": 1358.3, "r²SCAN": 1244.1, "PBEsol": 1155.4, "LDA": 1299.7, "one-shot HSE06": 1198.3, "HSE06": 1187.7}], "agreement": {"margin": 3.0, "all methods": {"on_each_member's_sign": {"agree": 2, "disagree": 0}, "on_each_pair's_order": {"agree": 1, "disagree": 0}}, "r²SCAN against r²SCAN+rVV10": {"on_each_member's_sign": {"agree": 2, "disagree": 0}, "on_each_pair's_order": {"agree": 1, "disagree": 0}, "mean_difference": -114.0, "mean_absolute_difference_as_percent_of_the_mean_size": 9.4, "mean_absolute_difference_in_changes_between_members_as_percent_of_their_mean_size": 0.1}, "PBEsol against r²SCAN+rVV10": {"on_each_member's_sign": {"agree": 2, "disagree": 0}, "on_each_pair's_order": {"agree": 1, "disagree": 0}, "mean_difference": -192.0, "mean_absolute_difference_as_percent_of_the_mean_size": 15.7, "mean_absolute_difference_in_changes_between_members_as_percent_of_their_mean_size": 8.1}, "LDA against r²SCAN+rVV10": {"on_each_member's_sign": {"agree": 2, "disagree": 0}, "on_each_pair's_order": {"agree": 1, "disagree": 0}, "mean_difference": -51.8, "mean_absolute_difference_as_percent_of_the_mean_size": 4.2, "mean_absolute_difference_in_changes_between_members_as_percent_of_their_mean_size": 4.9}, "one-shot HSE06 against r²SCAN+rVV10": {"on_each_member's_sign": {"agree": 2, "disagree": 0}, "on_each_pair's_order": {"agree": 1, "disagree": 0}, "mean_difference": -165.0, "mean_absolute_difference_as_percent_of_the_mean_size": 13.5, "mean_absolute_difference_in_changes_between_members_as_percent_of_their_mean_size": 3.5}, "HSE06 against r²SCAN+rVV10": {"on_each_member's_sign": {"agree": 2, "disagree": 0}, "on_each_pair's_order": {"agree": 1, "disagree": 0}, "mean_difference": -167.0, "mean_absolute_difference_as_percent_of_the_mean_size": 13.7, "mean_absolute_difference_in_changes_between_members_as_percent_of_their_mean_size": 2.8}}}, {"quantity": "the film's gap, in eV", "methods_and_checks": ["Single points, in VASP unless another code is named, on r²SCAN+rVV10 structures that the learned potential PET-MAD searched, at 0 K with static nuclei. One-shot HSE06 is HSE06's energy and levels on r²SCAN+rVV10's orbitals, without self-consistency. The crystals' ionisation energies in HSE06, one-shot or self-consistent, against 9 from photoemission on oxides and GaN: 7% off on average (our mark is 10%), and 3 are too large in size; the changes between them are 71% off (mark 50%), and 24 of 27 go the right way. This missed our marks. A search with twice the effort, from another seed, found a lower form, by over 0.02 J/m², in 0 of 40 bare films that keep their phase. The largest gain was 0.00 J/m², or 0% of their mean surface energy. The records give the forms so found, but a film with no such start may have missed as much. One-shot gaps are wider than self-consistent ones by 10% in TiO2, 32% in CeO2, and within 5% of them in our other compounds that had both."], "members": [{"member": "TiO2", "r²SCAN+rVV10": 2.23, "one-shot HSE06": 3.85, "HSE06": 3.44}, {"member": "SnO2", "r²SCAN+rVV10": 1.12, "one-shot HSE06": 2.23, "HSE06": 2.22}], "agreement": {"margin": 0.05, "all methods": {"on_each_member's_sign": {"agree": 2, "disagree": 0}, "on_each_pair's_order": {"agree": 1, "disagree": 0}}, "one-shot HSE06 against r²SCAN+rVV10": {"on_each_member's_sign": {"agree": 2, "disagree": 0}, "on_each_pair's_order": {"agree": 1, "disagree": 0}, "mean_difference": 1.36, "mean_absolute_difference_as_percent_of_the_mean_size": 81.5, "mean_absolute_difference_in_changes_between_members_as_percent_of_their_mean_size": 45.9}, "HSE06 against r²SCAN+rVV10": {"on_each_member's_sign": {"agree": 2, "disagree": 0}, "on_each_pair's_order": {"agree": 1, "disagree": 0}, "mean_difference": 1.16, "mean_absolute_difference_as_percent_of_the_mean_size": 69.0, "mean_absolute_difference_in_changes_between_members_as_percent_of_their_mean_size": 9.9}}}, {"quantity": "the crystal's ionisation energy through the film's faces, as their mean, in eV", "methods_and_checks": ["Single points, in VASP unless another code is named, on r²SCAN+rVV10 structures that the learned potential PET-MAD searched, at 0 K with static nuclei. One-shot HSE06 is HSE06's energy and levels on r²SCAN+rVV10's orbitals, without self-consistency. The crystals' ionisation energies in HSE06, one-shot or self-consistent, against 9 from photoemission on oxides and GaN: 7% off on average (our mark is 10%), and 3 are too large in size; the changes between them are 71% off (mark 50%), and 24 of 27 go the right way. This missed our marks. A search with twice the effort, from another seed, found a lower form, by over 0.02 J/m², in 0 of 40 bare films that keep their phase. The largest gain was 0.00 J/m², or 0% of their mean surface energy. The records give the forms so found, but a film with no such start may have missed as much. One-shot gaps are wider than self-consistent ones by 10% in TiO2, 32% in CeO2, and within 5% of them in our other compounds that had both."], "members": [{"member": "TiO2", "r²SCAN+rVV10": 5.66, "one-shot HSE06": 6.34, "HSE06": 6.24}, {"member": "SnO2", "r²SCAN+rVV10": 6.73, "one-shot HSE06": 7.61, "HSE06": 7.52}], "agreement": {"margin": 0.05, "all methods": {"on_each_member's_sign": {"agree": 2, "disagree": 0}, "on_each_pair's_order": {"agree": 1, "disagree": 0}}, "one-shot HSE06 against r²SCAN+rVV10": {"on_each_member's_sign": {"agree": 2, "disagree": 0}, "on_each_pair's_order": {"agree": 1, "disagree": 0}, "mean_difference": 0.78, "mean_absolute_difference_as_percent_of_the_mean_size": 12.6, "mean_absolute_difference_in_changes_between_members_as_percent_of_their_mean_size": 18.7}, "HSE06 against r²SCAN+rVV10": {"on_each_member's_sign": {"agree": 2, "disagree": 0}, "on_each_pair's_order": {"agree": 1, "disagree": 0}, "mean_difference": 0.685, "mean_absolute_difference_as_percent_of_the_mean_size": 11.1, "mean_absolute_difference_in_changes_between_members_as_percent_of_their_mean_size": 19.6}}}, {"quantity": "the mean surface stress, in N/m", "methods_and_checks": ["Single points, in VASP unless another code is named, on r²SCAN+rVV10 structures that the learned potential PET-MAD searched, at 0 K with static nuclei. One-shot HSE06 is HSE06's energy and levels on r²SCAN+rVV10's orbitals, without self-consistency. It hasn't been checked against measurements. A search with twice the effort, from another seed, found a lower form, by over 0.02 J/m², in 0 of 40 bare films that keep their phase. The largest gain was 0.00 J/m², or 0% of their mean surface energy. The records give the forms so found, but a film with no such start may have missed as much."], "members": [{"member": "TiO2", "r²SCAN+rVV10": 1.12}, {"member": "SnO2", "r²SCAN+rVV10": 2.75}]}]}